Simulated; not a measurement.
{"formula": "CoSn(BO3)2", "space_group": "R-3", "property": "phonon spectrum", "method": {"name": "harmonic phonons by finite displacements in r²SCAN+U", "program": "The DFT code for the forces and phonopy 4.13 for the interpolation, with our own scripts for the force constants and sums", "known_error": "In our tests of r²SCAN on magnetic insulators, mostly with a U, the highest optical frequency at Γ, without any longitudinal shift, was typically 1% from the measured one and at worst 35% (17 crystals), and the entropy, which lacks the spins' part, up to 22% too low (4)."}, "notes": ["The force constants are from frozen waves at 4 distinct wavevectors, on a superlattice that is at least 9 Å across.", "The LO–TO splitting is from Born charges and ε∞ found by perturbation theory with PBEsol+U, on the crystal as relaxed in PBEsol+U, with a U of 3.32 eV on Co, so the longitudinal modes and the highest frequency are less sure than the rest.", "The optical frequencies at Γ are without the shift of the longitudinal modes.", "On a superlattice under 10 Å across the displacements may be off by 5% or more, since it has few of the long waves on which they rest.", "The sums over the modes are given whether or not the crystal survives to each temperature, and leave out anharmonicity, thermal expansion and the spins' part.", "An instability between the calculated wavevectors could be missed, as could a weak one to a uniform strain.", "The Debye temperature is that of a Debye spectrum with the same mean frequency, and can lie far from the usual one, which rests on the sound waves.", "The dispersion's lines are in the reciprocal axes of the conventional cell, and run from Γ up to the wave that doubles the primitive cell. A point with * is interpolated, which is least sure for the lowest branches, and can make a real mode imaginary. At ζ = 0 the longitudinal modes have their shift for that direction. On a superlattice under 10 Å across, a low mode with * can be off by half or more, as one was in our test of HfVGe.", "Wavevectors q are in the reciprocal axes of the conventional cell.", "The values leave out spin–orbit coupling.", "The remaining notes are on the crystal's structure and ground state.", "In our tests on oxides, the gap in r²SCAN with a U missed measured ones by 0.5 eV on average, and was about as often too wide as too narrow.", "r²SCAN+U can choose the wrong magnetic order, or give one to a crystal that really has none."], "caution": "The crystal's structure or ground state is in some doubt; see the notes after the results.", "structure": {"cell": {"a": 4.735, "c": 14.918}, "sites": [["Co", "3a", 0, 0, 0], ["Sn", "3b", 0, 0, 0.5], ["B", "6c", 0, 0, 0.2482], ["O", "18f", 0.0053, 0.2933, 0.2483]], "relaxed_in": "r²SCAN+U (U = 2.3 eV on Co)", "starting_structure": "a calculated one, made by putting other elements into a structure from the Materials Project or the Crystallography Open Database and relaxing it with the learned potential PET-OMat"}, "values": {"has_imaginary_modes": false, "highest_frequency_cm-1": 1383, "optical_frequencies_at_gamma_cm-1": [197, 197, 202, 244, 244, 257, 257, 266, 336, 377, 377, 389, 389, 435, 483, 651, 651, 677, 677, 711, 739, 941, 952, 1240, 1240, 1242, 1242], "highest_longitudinal_frequency_at_gamma_cm-1": 1383, "frequencies_at_zone_boundary_cm-1": {"q = (0, 0, 3/2)": [96, 96, 157, 157, 168, 208, 257, 257, 266, 266, 311, 316, 379, 379, 387, 387, 461, 477, 662, 662, 667, 667, 759, 769, 946, 949, 1237, 1237, 1245, 1245], "q = (0, 1/2, 1)": [125, 133, 147, 178, 200, 217, 244, 244, 272, 294, 299, 338, 353, 400, 422, 424, 428, 442, 634, 645, 664, 674, 723, 731, 946, 950, 1244, 1271, 1288, 1346], "q = (1/2, 0, 1/2)": [127, 142, 168, 183, 192, 211, 214, 228, 291, 292, 306, 321, 372, 392, 392, 417, 439, 443, 639, 639, 670, 677, 725, 728, 947, 949, 1251, 1264, 1314, 1345]}, "dispersion_cm-1": {"(ζ, 0, 0)": {"ζ = 0": [0, 0, 0, 197, 202, 202, 244, 257, 257, 264, 266, 336, 377, 389, 389, 435, 444, 483, 651, 651, 677, 688, 711, 739, 941, 952, 1240, 1240, 1242, 1383], "ζ = 3/4*": [101, 104, 143, 187, 196, 214, 234, 257, 265, 287, 304, 318, 377, 383, 405, 424, 431, 455, 641, 660, 665, 671, 737, 743, 944, 948, 1239, 1260, 1283, 1304], "ζ = 3/2": [125, 133, 147, 178, 200, 217, 244, 244, 272, 294, 299, 338, 353, 400, 422, 424, 428, 442, 634, 645, 664, 674, 723, 731, 946, 950, 1244, 1271, 1288, 1346]}, "(ζ, ζ, 0)": {"ζ = 0": [0, 0, 0, 197, 202, 202, 244, 257, 257, 264, 266, 336, 377, 389, 389, 435, 444, 483, 651, 651, 677, 688, 711, 739, 941, 952, 1240, 1240, 1242, 1383], "ζ = 1/3*": [135, 147, 152, 171, 213, 218, 224, 231, 280, 295, 315, 321, 371, 385, 394, 420, 436, 444, 642, 648, 658, 670, 726, 726, 949, 950, 1262, 1267, 1308, 1337], "ζ = 1/2": [125, 133, 147, 178, 200, 217, 244, 244, 272, 294, 299, 338, 353, 400, 422, 424, 428, 442, 634, 645, 664, 674, 723, 731, 946, 950, 1244, 1271, 1288, 1346]}, "(0, 0, ζ)": {"ζ = 0": [0, 0, 0, 197, 197, 244, 244, 247, 257, 257, 296, 336, 377, 377, 389, 389, 463, 483, 651, 651, 677, 677, 739, 775, 941, 954, 1240, 1240, 1242, 1242], "ζ = 3/4*": [59, 59, 104, 182, 182, 235, 244, 244, 267, 267, 301, 329, 377, 377, 389, 389, 462, 480, 655, 655, 673, 673, 747, 774, 943, 952, 1238, 1238, 1244, 1244], "ζ = 3/2": [96, 96, 157, 157, 168, 208, 257, 257, 266, 266, 311, 316, 379, 379, 387, 387, 461, 477, 662, 662, 667, 667, 759, 769, 946, 949, 1237, 1237, 1245, 1245]}}, "density_of_states": {"bin_width_cm-1": 100, "percent_of_modes": [2, 14, 18, 14, 12, 0, 13, 7, 0, 7, 0, 0, 10, 4]}, "mean_frequency_cm-1": 541, "mean_frequency_by_element_cm-1": {"Co": 203, "Sn": 208, "B": 903, "O": 532}, "debye_temperature_of_the_mean_frequency_K": 1037, "widest_gap_cm-1": 280, "branch_groups": [{"branches": 12, "range_cm-1": [0, 338], "kinetic_energy_percent": {"O": 49, "Co": 24, "Sn": 21}}, {"branches": 6, "range_cm-1": [353, 483], "kinetic_energy_percent": {"O": 78, "B": 13}}, {"branches": 4, "range_cm-1": [634, 688], "kinetic_energy_percent": {"O": 92}}, {"branches": 2, "range_cm-1": [711, 775], "kinetic_energy_percent": {"B": 66, "O": 33}}, {"branches": 2, "range_cm-1": [941, 954], "kinetic_energy_percent": {"O": 99}}, {"branches": 4, "range_cm-1": [1234, 1383], "kinetic_energy_percent": {"B": 74, "O": 26}}], "zero_point_energy_meV_per_atom": 100.6, "vibrational_free_energy_meV_per_atom": {"50 K": 100, "100 K": 100, "200 K": 94, "298 K": 83, "600 K": 18, "1000 K": -118}, "vibrational_entropy_J_per_K_mol_atoms": {"50 K": 0.5, "100 K": 2.6, "200 K": 8.4, "298 K": 13.8, "600 K": 26.7, "1000 K": 38.1}, "isochoric_heat_capacity_J_per_K_mol_atoms": {"50 K": 1.4, "100 K": 5.3, "200 K": 11.6, "298 K": 15.5, "600 K": 21.0, "1000 K": 23.3}, "isochoric_specific_heat_at_298_K_J_per_g_K": 0.524, "mean_on_site_force_constant_N_per_m": {"Co": 162, "Sn": 421, "B": 621, "O": 349}, "rms_displacement_along_one_axis_at_298_K_Å": {"Co": 0.067, "Sn": 0.057, "B": 0.066, "O": 0.073}, "rms_displacement_along_one_axis_at_0_K_Å": {"Co": 0.04, "Sn": 0.03, "B": 0.05, "O": 0.052}, "rms_displacement_by_axis_at_298_K_Å": {"Co": {"c": 0.072, "perpendicular to c": 0.064}, "Sn": {"c": 0.06, "perpendicular to c": 0.055}, "B": {"c": 0.074, "perpendicular to c": 0.062}, "O": {"c": 0.083, "perpendicular to c": 0.067}}}, "ground_state": {"method": "r²SCAN+U", "program": "dft", "energy_above_hull_meV_per_atom": 0, "magnetic_order": "ferromagnetic", "kind_of_order_is_decided_in_this_method": false}, "notes_on_the_results": {"notes": ["The zone's boundary is listed only where a wave doubles the cell. The softest mode there has 62% of its kinetic energy on Sn and 31% on O, and moves the atoms mostly perpendicular to c. Sn moves furthest.", "The forces are those of its calculated ferromagnetic order at 0 K.", "The remaining notes are on the crystal's structure and ground state.", "The magnetic order is undecided, since the lowest states are too close to rank with confidence."]}, "run_times": {"this_property": ["r²SCAN+U single point, 13 runs (10 atoms, 128 k-points, spin-polarised): 14 to 51 s each on 4 vCPUs (AMD EPYC), summing to 7.9 min.", "r²SCAN+U single point, 38 runs (20 atoms, 64 k-points, spin-polarised): 16 to 31 s each on 16 vCPUs (AMD EPYC), summing to 14 min.", "PBEsol+U single point, 5 runs (10 atoms, spin-polarised): from 6 s (4×4×4 k-mesh, light settings) to 14 s (432 k-points) on 4 vCPUs (AMD EPYC), summing to 44 s.", "PBEsol+U search for the lowest filling of the orbitals, 2 runs (10 atoms, 25 k-points, spin-polarised, light settings): 3 to 9 s each on 4 vCPUs (AMD EPYC).", "PBEsol+U relaxation (10 atoms, 100 k-points, spin-polarised, 6 steps): 14 s on 4 vCPUs (AMD EPYC).", "PBEsol+U single point with band energies (10 atoms, 432 k-points, bands at 138 k-points, spin-polarised): 9 s on 16 vCPUs (AMD EPYC).", "PBEsol+U single point with band energies (10 atoms, 432 k-points, bands at 32 k-points, spin-polarised): 14 s on 4 vCPUs (AMD EPYC).", "PBEsol+U DFPT permittivity and Born charges with their ground state (10 atoms, 100 k-points, 144-point k-mesh for the field's response in a reduced basis, 600-point k-mesh for the sum of the electric susceptibility, spin-polarised): 81 s on 16 vCPUs (AMD EPYC).", "phonopy, phonon spectrum and thermal properties from given force constants (10 atoms): 6 s on 4 vCPUs (AMD EPYC).", "phonopy, phonon density of states from given force constants (10 atoms): 4 s on 4 vCPUs (AMD EPYC).", "phonopy, phonon dispersion from given force constants (10 atoms): 1 s on 4 vCPUs (AMD EPYC).", "Together these used 4.9 vCPU-hours."]}}